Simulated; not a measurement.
{"title": "A matched pair for the selective deposition of Mo: Mo(PhEt)₂, with SiMe₂(NMe₂)₂ as the inhibitor, on TiN(100) and on SiO₂", "precursor": "Mo(PhEt)₂ [bis(ethylbenzene)molybdenum]", "inhibitor": "SiMe₂(NMe₂)₂ [bis(dimethylamino)dimethylsilane]", "co-reactant": "H₂ [hydrogen]", "series": ["Selective deposition: each precursor, after SiMe₂(NMe₂)₂ [bis(dimethylamino)dimethylsilane], on two surfaces. The first is bare TiN(100), and the second is amorphous SiO₂ with 4.1 OH per nm²", "Selective deposition: Mo(PhEt)₂ [bis(ethylbenzene)molybdenum], after each inhibitor, on two surfaces. The first is bare TiN(100), and the second is amorphous SiO₂ with 4.1 OH per nm²"], "method": "Plane-wave PAW DFT, on periodic slabs. Learned potentials quenched any glass and proposed the poses and paths, and r²SCAN+rVV10 refined the lowest, so it gives the structures, bond lengths and charges. The other functionals' energies are single points on those structures, with hybrids only where the slab has a gap. A lower pose or path may exist, and only a few sorts of first reaction were searched. On a layer those were up to three sorts at what is left of the surface, and one attack on the inhibitor.", "known_errors": "Such calculations failed our test of whether they predict a measured selectivity. A kinetic rule, which we fixed beforehand, turned their energies into a call of growth on one surface, on the other, or with no selectivity. It was right for 22 of 50 published cases (44%), where always saying “no selectivity” is right for 25. Of the 25 selective cases it got 6 and had 3 backwards, and it called 9 of the other 25 selective. Where all the functionals agreed it was right for 19 of 38. On 24 further cases it got 11, as does that same guess. This tests the slabs, the energies and that rule together, and says nothing of any one energy's accuracy. The simpler comparisons of rates that are given here weren't tested themselves, and neither they nor the methods' agreement should be read as a forecast of whether or where a film grows. Each surface is one small, ideal patch, which is taken to stay as it is. A rate is that of the most reactive site that was found, however scarce, so a face with few such sites can seem as reactive as one with many. Steps, grain boundaries, dirt, later reactions, the precursor's decomposition in the gas and the growth of nuclei are left out, so a ratio of first steps' rates isn't a film's selectivity. This method's transition states missed our check against measurements: r²SCAN+rVV10 put 18 of 19, mostly of small molecules on silicon and metals, lower against the gas than experiments do, and was off by 0.38 eV on average (76% of their mean size, or 3.7 decades in a rate at 250 °C), and rev-vdW-DF2 by 0.30 eV (59%). A second check judged r²SCAN+rVV10's mean errors by pass marks that we fixed beforehand. Its measurements are mostly of small molecules, and its desorptions mostly of weakly bound ones, near 200 K. The 55 free-energy barriers to desorption from metals were 22% off, mostly too high, which passes, but is no better than guessing one value for all (rev-vdW-DF2 was 30% off, mostly too low, and misses). Without Au and Ag r²SCAN+rVV10's error is 32%, which would miss. The 31 on bare oxides and graphite were 18% off, which passes (rev-vdW-DF2 was 29% off, and misses). The 20 prefactors of desorption were 1.5 decades off, mostly too high, which only just passes, but is no better than guessing one value for all. The 16 free-energy barriers to a first reaction on metals were 26% off, mostly too low, which misses (rev-vdW-DF2 was 26% off, mostly too low, and misses). The 14 free-energy barriers to a layer's decomposition on metals were 51% off, mostly too high, which misses, and is no better than guessing one value for all (rev-vdW-DF2 was 50% off, and misses). The worst was four times too high, in a perfect layer that left its fragments no free site, and 3 more layers gave no value. The 10 chances that a precursor reacts at a collision were 4.2 decades off, too high in 8, which misses, and is no better than guessing one value for all (rev-vdW-DF2 was 4.0 decades off, too high in 8, and misses). About half of those references are our estimates from the dose that saturates a face, whereas the calculation is for its best site. The 12 chances that H₂ or CH₄ reacts at a collision with a metal were 1.6 decades off, too high in 12, which passes (rev-vdW-DF2 was 1.0 decades off, too high in 10, and passes). The 43 full layers' densities were 27% off, which misses. On metals the outcome was right for 42 of 43 molecules that react on heating, and 18 of 27 that leave whole, which misses. Another 5 of its slowest cases hadn't ended. No rate was checked for a precursor of Mo, Ru or Hf, on a native oxide, or for any precursor on a layer. The SiO₂ slab isn't in its lowest form. The values here count from the slab as it was prepared, unless they say otherwise.", "definitions": "Energies are electronic ones, in eV, with no zero-point term. A binding energy, a top and a reaction energy count from the surface and the molecule apart, and are negative where they lie lower. A reaction's top is its highest saddle, or what stands in for one, and its products may lie higher still. Its barrier is that top above the whole molecule's bound state, as it's given. No barrier was searched between that state and the gas or a path's start, so the desorption barrier is taken as the binding's size. A reaction's values are those of the site where its path was followed, and its product may lie lower at another. A table of the fastest reaction's rates takes each method's own fastest at each temperature. But on a layer each reaction's way in from the gas was followed too, and gives the top where it's the harder step. A layer's loss counts from the intact layer, with any co-reactant apart. It's that of one of the better-held molecules, so a weaker one may go sooner, and the last ones later. A method that has no value for it is given r²SCAN+rVV10's in the fates. Those and the uptakes are a freshly dosed layer's, before any co-reactant. A star marks what is bound to the surface, and ·H a molecule or ligand that has taken up a hydrogen.", "rates": {"about": "Rates are by transition-state theory, from each named method's energies on r²SCAN+rVV10's structures, with a value for each temperature. The spread is the range of the methods' logarithms. rev-vdW-DF2 and optB88-vdW are close kin, so their agreement shows little. Gases are ideal, with their translation, rigid rotation, symmetry number and spin. Calculated vibrations are r²SCAN+rVV10's harmonic ones, of the whole molecule and of the surface's light atoms that it engages. A small imaginary one counts as real, and any under 50 cm⁻¹ is raised to that. Estimated vibrations come from a rule of ours, which turns a gas's rigid motions into soft vibrations and is fitted to calculated ones, so their prefactors are only typical ones. On 919 calculated states, most of them outside that fit, it misses the free energy's thermal part by 12% on average (about 13-fold in a rate at 280 °C), and by far more with bulky ligands, so it's shifted to match a like calculated state where there is one. For a bulky precursor that is bonded or reacting on an insulator's layer, that shift instead comes from fits of ours to how tightly its structure is held, made on about 4,000 calculated states. With each face left out in turn, they miss those states' thermal part by 5% on average (about threefold in a rate at 250 °C). They're less sure in the most crowded states, and at a top that is no saddle. On a conductor's layer the same fits are used, and are less sure, since they were made on insulators. They're corrected there by half of their mean miss on the clean face, for that precursor or else for others. Every site is taken to cover 0.2 nm², to match the calculated one, to ignore its neighbours and to trap each molecule that strikes it while it's empty. Desorption follows from that by detailed balance. “At once” marks a constant over kT/h, about 10¹³ s⁻¹, where this theory fails and no spread is given. A reaction's rate is how fast an unreacted site is converted for good, if that were its only reaction. A product can fall back until its by-product leaves, or until a further step uses it up, which is assumed to take a second. Only the time that a site spends unreacted is counted, so a rate can exceed that step's. A layer's group that leaves as a molecule counts as lost only once it's in the gas. An H atom that splits off an arriving molecule on a metal is assumed not to return. The rate includes the wait for a molecule, so it can't exceed the collisions, and methods that all reach that limit may still differ on the barrier. Tunnelling, other conformers and a weakly bound molecule's free gliding are left out, so the spread isn't the whole error. These are single steps on an ideal face, and not rates of growth.", "celsius": [150, 250, 350], "pressures_Pa": {"precursor": 10, "inhibitor": 100, "co-reactant": 100}}, "surfaces": {"TiN(100)": {"is": "bare TiN(100)", "work_function_eV": {"r²SCAN+rVV10": 2.79}}, "SiO₂": {"is": "amorphous SiO₂ with 4.1 OH per nm²", "note": "This is one patch of 1.5 nm² of one glass, whose sites differ from each other and from other patches'. It has strained small rings, and hollows about 5 Å deep.", "slab's_band_edges_from_the_vacuum_eV": {"r²SCAN+rVV10": {"highest_filled": -8.15, "lowest_empty": -1.93}, "HSE06-D3(BJ)": {"highest_filled": -9.09, "lowest_empty": -1.75}}}}, "precursor_on_the_clean_surfaces": {"SiO₂": {"cell": "1.45 nm², 101 atoms before the gas, 1×1 k-points and 540 eV", "whole_molecule": {"held_by": "no bond or hydrogen bond, going by distances", "shortest_distances_Å": {"its Mo to the face's H": 2.83}, "bader_charge_of_the_bound_molecule_e": 0.12, "binding_energy_eV": {"r²SCAN+rVV10": -1.25, "rev-vdW-DF2": -1.07, "optB88-vdW": -1.46, "HSE06-D3(BJ)": -1.32, "ωB97M-V": -1.36, "spread": "0.39 eV (31%)"}, "vibrations": "calculated", "desorption": {"log10_prefactor_per_second_at_250_C": 18.4, "log10_rate_constant_per_second": {"r²SCAN+rVV10": [5.3, 7.8, 9.5], "rev-vdW-DF2": [7.4, 9.5, 10.9], "optB88-vdW": [2.8, 5.8, 7.8], "HSE06-D3(BJ)": [4.4, 7.1, 8.9], "ωB97M-V": [4.0, 6.8, 8.6], "spread": [4.6, 3.7, 3.1]}}}, "fastest_reaction_by_r²SCAN+rVV10_at_250_C": {"equation": "O–H* + Mo(PhEt)₂ → O–Mo(PhEt)(PhEt·H)*", "doubts": ["Its top is the highest structure on the lowest way through all that DFT's search calculated, and may be no true saddle.", "Some of these results are doubtful; see the notes after them."], "sort": "addition of the face's O–H to its PhEt ligand and its Mo", "lengths_at_its_top_Å": {"O–H, parting": 2.18, "H–C, forming": 1.13, "Mo–O, forming": 3.33}, "bader_charge_of_the_gas's_atoms_at_its_end_e": 0.81, "vibrations": "calculated", "log10_prefactor_per_second_at_250_C": 12.7, "notes_on_the_results": {"doubts": ["An approximate top stands in for its transition state, so its rate is rough. By r²SCAN+rVV10 at 250 °C its product mostly falls back, so its rate rests on the assumed further step, and would be higher if that is quicker.", "Its reaction energy is that of a lower form of the product, to which no way was calculated."]}}, "other_reactions": [{"equation": "Mo(PhEt)₂ → Mo(PhEt)* + PhEt", "doubts": ["Some of these results are doubtful; see the notes after them."], "r²SCAN+rVV10": {"reaction_energy_with_the_by_product_in_the_gas_eV": 1.58}, "notes_on_the_results": {"doubts": ["Its top is a constrained structure, and no saddle."]}}]}}, "inhibitor_on_the_clean_surfaces": {"TiN(100)": {"cell": "1.16 nm², 104 atoms before the gas, 3×3 k-points and 510 eV", "whole_molecule": {"held_by": "2 bonds between its N and the face's Ti", "shortest_distances_Å": {"its N to the face's Ti": 2.5}, "its_most_stretched_bond": "Si–N, by 4%", "bader_charge_of_the_bound_molecule_e": -0.07, "binding_energy_eV": {"r²SCAN+rVV10": -1.43, "rev-vdW-DF2": -1.17, "optB88-vdW": -1.4, "spread": "0.26 eV (18%)"}, "vibrations": "calculated", "desorption": {"log10_prefactor_per_second_at_250_C": 20.5, "log10_rate_constant_per_second": {"r²SCAN+rVV10": [4.8, 7.8, 9.8], "rev-vdW-DF2": [7.9, 10.3, 11.9], "optB88-vdW": [5.2, 8.2, 10.1], "spread": [3.1, 2.5, 2.1]}}}, "fastest_reaction_by_r²SCAN+rVV10_at_250_C": {"equation": "SiMe₂(NMe₂)₂ → SiMe₂(NMe₂)* + NMe₂*", "doubts": ["Some of these results are doubtful; see the notes after them."], "sort": "scission of its Si–NMe₂ bond", "lengths_at_its_top_Å": {"Si–N, parting": 2.28}, "bader_charge_of_the_gas's_atoms_at_its_end_e": 0.17, "reaction_energy_eV": {"r²SCAN+rVV10": -1.52, "rev-vdW-DF2": -1.19, "optB88-vdW": -1.42, "spread": "0.33 eV (22%)"}, "vibrations": "calculated", "log10_prefactor_per_second_at_250_C": 11.1, "notes_on_the_results": {"doubts": ["Its reaction energy is that of a lower form of the product, to which no way was calculated."]}}, "other_reactions": [{"equation": "SiMe₂(NMe₂)₂ → C₆H₁₇N₂Si* + H*, by C–H scission, with the H going to the face's N", "r²SCAN+rVV10": {"reaction_energy_eV": -0.26}, "notes_on_the_results": {"doubts": ["At 250 °C its product mostly falls back."]}}, {"equation": "SiMe₂(NMe₂)₂ → C₆H₁₇N₂Si* + H*, by C–H scission, on the face's metal atoms", "r²SCAN+rVV10": {"reaction_energy_eV": -1.25}}]}, "SiO₂": {"cell": "1.45 nm², 101 atoms before the gas, 1×1 k-points and 540 eV", "whole_molecule": {"held_by": "2 hydrogen bonds between its N and the face's H", "shortest_distances_Å": {"its N to the face's H": 1.6}, "bader_charge_of_the_bound_molecule_e": 0.17, "binding_energy_eV": {"r²SCAN+rVV10": -1.3, "rev-vdW-DF2": -1.23, "optB88-vdW": -1.45, "HSE06-D3(BJ)": -1.28, "ωB97M-V": -1.21, "spread": "0.24 eV (18%)"}, "vibrations": "calculated", "desorption": {"log10_prefactor_per_second_at_250_C": 20.2, "log10_rate_constant_per_second": {"r²SCAN+rVV10": [5.7, 8.5, 10.3], "rev-vdW-DF2": [6.5, 9.1, 10.9], "optB88-vdW": [3.9, 7.0, 9.1], "HSE06-D3(BJ)": [5.9, 8.6, 10.4], "ωB97M-V": [6.7, 9.3, 11.0], "spread": [2.8, 2.3, 1.9]}}}, "fastest_reaction_by_r²SCAN+rVV10_at_250_C": {"equation": "O–H* + SiMe₂(NMe₂)₂ → O–SiMe₂(NMe₂)* + HNMe₂", "sort": "exchange of its NMe₂ with the face's O–H", "lengths_at_its_top_Å": {"O–H, parting": 1.95, "H–N, forming": 1.02, "Si–O, forming": 2.2}, "desorption_barrier_of_the_by_product_eV": {"r²SCAN+rVV10": 0.41, "rev-vdW-DF2": 0.37, "optB88-vdW": 0.54, "HSE06-D3(BJ)": 0.41, "ωB97M-V": 0.45, "spread": "0.17 eV (41%)"}, "vibrations": "calculated", "log10_prefactor_per_second_at_250_C": 11.3}}}, "inhibitor_layers": {"TiN(100)": {"form": "a layer of SiC₄H₁₂N and C₂H₆N from SiMe₂(NMe₂)₂, held by Si–N and N–Ti bonds (SiMe₂(NMe₂)₂ → SiC₄H₁₂N* + C₂H₆N*)", "molecules_in_the_cell": 2, "molecules_per_nm2": 1.1, "height_Å": 4.0, "bonds_to_the_face_of_its_largest_fragment": {"Si–N": {"for_each_molecule": 1.0, "mean_Å": 1.73}, "N–Ti": {"for_each_molecule": 1.0, "mean_Å": 2.36}}, "share_of_the_face_hidden_from_above": 0.72, "widest_opening_from_above_Å": 2.9, "widest_opening_with_one_missing_Å": 9.0, "energy_of_adding_the_first_eV": {"r²SCAN+rVV10": -1.53, "rev-vdW-DF2": -1.19, "optB88-vdW": -1.41, "spread": "0.34 eV (22%)"}, "loss_by_heat": {"equation": "C₄H₁₂NSi* → CH₃* + C₃H₉NSi*", "doubts": ["Only the scission of one of each molecule's Si–C bonds was searched. Its other bonds may part far sooner.", "Some of these results are doubtful; see the notes after them."], "reaction_energy_eV": {"r²SCAN+rVV10": 1.44, "rev-vdW-DF2": 1.49, "optB88-vdW": 1.44, "spread": "0.05 eV (3%)"}, "vibrations": "calculated and estimated", "log10_rate_of_crossing_its_top_per_molecule_per_second": {"r²SCAN+rVV10": [-7.1, -3.3, -0.7], "rev-vdW-DF2": [-7.4, -3.5, -0.9], "optB88-vdW": [-7.6, -3.6, -1.0], "spread": [0.5, 0.3, 0.3]}, "notes_on_the_results": {"doubts": ["By r²SCAN+rVV10 at 250 °C its product mostly falls back, so its rate of crossing is an upper limit on its decomposing by this path.", "In C₄H₁₂NSi* → CH₃* + C₃H₉NSi* nothing was followed to the gas. Its products lie where the path ended, which may be far above their lowest places. So the molecule may decompose nearly as fast as it crosses that top."]}}, "loss_by_H₂": {"equation": "C₄H₁₂NSi* + H₂ → C₄H₁₃NSi + H*", "reaction_energy_with_the_by_product_in_the_gas_eV": {"r²SCAN+rVV10": 2.09, "rev-vdW-DF2": 1.86, "optB88-vdW": 2.05, "spread": "0.23 eV (11%)"}, "vibrations": "calculated", "log10_rate_per_molecule_per_second": {"r²SCAN+rVV10": [-24.6, -19.1, -15.4], "rev-vdW-DF2": [-23.7, -18.4, -14.8], "optB88-vdW": [-23.7, -18.4, -14.8], "spread": [0.9, 0.7, 0.6]}, "notes_on_the_results": {"doubts": ["Bonds other than its own changed too, and the energies include that."]}}}, "SiO₂": {"form": "a layer of SiC₄H₁₂N from SiMe₂(NMe₂)₂, held by Si–O bonds, in place of some of the face's H (SiMe₂(NMe₂)₂ + H* → SiC₄H₁₂N* + C₂H₇N)", "molecules_in_the_cell": 3, "molecules_per_nm2": 2.1, "height_Å": 3.8, "bonds_to_the_face": {"Si–O": {"for_each_molecule": 1.0, "mean_Å": 1.68}}, "share_of_the_face_hidden_from_above": 0.74, "widest_opening_from_above_Å": 4.0, "widest_opening_with_one_missing_Å": 6.1, "face's_protons_left_in_the_cell": {"O–H": 3}, "energy_of_adding_the_first_eV": {"r²SCAN+rVV10": -1.47, "rev-vdW-DF2": -1.4, "optB88-vdW": -1.56, "HSE06-D3(BJ)": -1.49, "ωB97M-V": -1.41, "spread": "0.16 eV (11%)"}, "loss_by_heat": {"equation": "C₄H₁₂NOSi* + H* → C₄H₁₃NOSi", "doubts": ["Some of these results are doubtful; see the notes after them."], "reaction_energy_with_the_by_product_in_the_gas_eV": {"r²SCAN+rVV10": 2.52, "rev-vdW-DF2": 2.26, "optB88-vdW": 2.59, "HSE06-D3(BJ)": 2.54, "ωB97M-V": 2.56, "spread": "0.33 eV (13%)"}, "vibrations": "calculated", "log10_rate_per_molecule_per_second": {"r²SCAN+rVV10": [-11.2, -6.6, -3.4], "rev-vdW-DF2": [-9.2, -4.9, -2.0], "optB88-vdW": [-10.5, -5.7, -2.6], "HSE06-D3(BJ)": [-10.9, -6.3, -3.2], "ωB97M-V": [-10.9, -6.3, -3.2], "spread": [2.0, 1.7, 1.4]}, "notes_on_the_results": {"doubts": ["Another proposed path, which might be lower, came to nothing in DFT.", "A path with a saddle 0.22 eV lower was passed over, for its poorer product or its other stages.", "The layer is crowded, in that its weakest molecule gains 0.5 eV less than a lone one in r²SCAN+rVV10. Any one molecule's loss can relieve that, so a fast loss may only thin the layer."]}}, "loss_by_H₂": {"equation": "C₄H₁₂NSi* + H₂ → C₄H₁₃NSi + H*", "doubts": ["Some of these results are doubtful; see the notes after them."], "reaction_energy_with_the_by_product_in_the_gas_eV": {"r²SCAN+rVV10": 1.38, "rev-vdW-DF2": 1.21, "optB88-vdW": 1.52, "HSE06-D3(BJ)": 1.34, "ωB97M-V": 1.49, "spread": "0.31 eV (22%)"}, "vibrations": "calculated", "log10_rate_per_molecule_per_second": {"r²SCAN+rVV10": [-27.7, -21.8, -17.7], "rev-vdW-DF2": [-26.4, -20.7, -16.8], "optB88-vdW": [-27.9, -21.9, -17.8], "HSE06-D3(BJ)": [-27.3, -21.4, -17.4], "ωB97M-V": [-30.0, -23.6, -19.2], "spread": [3.6, 2.9, 2.4]}, "notes_on_the_results": {"doubts": ["The layer is crowded, in that its weakest molecule gains 0.5 eV less than a lone one in r²SCAN+rVV10. Any one molecule's loss can relieve that, so a fast loss may only thin the layer."]}}}}, "precursor_on_a_full_layer": {"TiN(100)": {"note": "These take the layer as given, though r²SCAN+rVV10 doesn't show it to stay at 350 °C.", "cell": "1.78 nm², with 214 atoms in the slab and its layer, 2×2 k-points and a cutoff of 510 eV", "not_searched": ["The clean face's reaction Mo(PhEt)₂ → C₁₆H₁₉Mo* + H*, by C–H scission, with the H going to the face's N wasn't searched here."], "whole_molecule": {"held_by": "no bond or hydrogen bond, going by distances", "shortest_distances_Å": {"its H to the face's Ti": 3.08}, "height_of_its_Mo_above_the_undisturbed_layer's_highest_heavy_atom_Å": 2.9, "bader_charge_of_the_bound_molecule_e": -0.01, "binding_energy_eV": {"r²SCAN+rVV10": -0.83, "rev-vdW-DF2": -0.66, "optB88-vdW": -1.01, "spread": "0.35 eV (42%)"}, "vibrations": "estimated", "desorption": {"log10_prefactor_per_second_at_250_C": 18.4, "log10_rate_constant_per_second": {"r²SCAN+rVV10": [9.9, 11.6, 12.6], "rev-vdW-DF2": [11.9, "at once", "at once"], "optB88-vdW": [7.7, 9.8, 11.2], "spread": [4.2, null, null]}}}, "fastest_reaction_by_r²SCAN+rVV10_at_250_C": {"equation": "Mo(PhEt)₂ → C₁₆H₁₉Mo* + H*, by C–H scission, on the face's metal atoms", "doubts": ["Some of these results are doubtful; see the notes after them."], "sort": "scission of one of its C–H bonds on the face's metal atoms", "lengths_at_its_top_Å": {"C–H, parting": 1.68}, "vibrations": "estimated", "log10_prefactor_per_second_at_250_C": 12.0, "notes_on_the_results": {"doubts": ["By r²SCAN+rVV10 at 250 °C its H could return within a second, so its rate holds only if that H is carried off."]}}}, "SiO₂": {"cell": "1.45 nm², with 152 atoms in the slab and its layer, 1×1 k-points and a cutoff of 540 eV", "not_searched": ["The clean face's reaction Mo(PhEt)₂ → Mo(PhEt)* + PhEt wasn't searched here."], "whole_molecule": {"held_by": "no bond or hydrogen bond, going by distances", "shortest_distances_Å": {"its H to an inhibitor's H": 2.15}, "height_of_its_Mo_above_the_undisturbed_layer's_highest_heavy_atom_Å": 1.6, "bader_charge_of_the_bound_molecule_e": 0.01, "binding_energy_eV": {"r²SCAN+rVV10": -0.73, "rev-vdW-DF2": -0.61, "optB88-vdW": -1.06, "HSE06-D3(BJ)": -0.76, "ωB97M-V": -1.01, "spread": "0.45 eV (62%)"}, "vibrations": "estimated", "desorption": {"log10_prefactor_per_second_at_250_C": 18.4, "log10_rate_constant_per_second": {"r²SCAN+rVV10": [11.0, 12.5, "at once"], "rev-vdW-DF2": [12.5, "at once", "at once"], "optB88-vdW": [7.1, 9.3, 10.8], "HSE06-D3(BJ)": ["at once"], "ωB97M-V": [7.8, 9.8, 11.2]}}}, "other_reactions": [{"equation": "O–H* + Mo(PhEt)₂ → O–Mo(PhEt)(PhEt·H)*", "notes_on_the_results": {"doubts": ["At 250 °C its product mostly falls back."]}}]}}, "precursor_on_a_layer_with_one_molecule_missing": {"TiN(100)": {"note": "These take the layer as given, though r²SCAN+rVV10 doesn't show it to stay at 350 °C.", "cell": "1.78 nm², with 187 atoms in the slab and its layer, 2×2 k-points and a cutoff of 510 eV", "not_searched": ["The clean face's reaction Mo(PhEt)₂ → C₁₆H₁₉Mo* + H*, by C–H scission, with the H going to the face's N wasn't searched here."], "whole_molecule": {"held_by": "bonding of its Mo to the face's N, bonding of its H to the face's Ti and bonding of its C to the face's Ti", "shortest_distances_Å": {"its C to the face's Ti": 2.38, "its H to the face's Ti": 1.88, "its Mo to the face's N": 2.17}, "height_of_its_Mo_above_the_undisturbed_layer's_highest_heavy_atom_Å": -0.8, "bader_charge_of_the_bound_molecule_e": -0.29, "binding_energy_eV": {"r²SCAN+rVV10": -0.85, "rev-vdW-DF2": -0.65, "optB88-vdW": -0.97, "spread": "0.32 eV (38%)"}, "vibrations": "estimated", "desorption": {"log10_prefactor_per_second_at_250_C": 18.0, "log10_rate_constant_per_second": {"r²SCAN+rVV10": [8.8, 10.6, 11.8], "rev-vdW-DF2": [11.2, 12.5, "at once"], "optB88-vdW": [7.4, 9.4, 10.8], "spread": [3.8, 3.1, null]}}}}, "SiO₂": {"cell": "1.45 nm², with 135 atoms in the slab and its layer, 1×1 k-points and a cutoff of 540 eV", "not_searched": ["The clean face's reaction Mo(PhEt)₂ → Mo(PhEt)* + PhEt wasn't searched here."], "whole_molecule": {"held_by": "no bond or hydrogen bond, going by distances", "shortest_distances_Å": {"its H to an inhibitor's H": 2.04}, "height_of_its_Mo_above_the_undisturbed_layer's_highest_heavy_atom_Å": 0.4, "bader_charge_of_the_bound_molecule_e": 0.02, "binding_energy_eV": {"r²SCAN+rVV10": -0.92, "rev-vdW-DF2": -0.85, "optB88-vdW": -1.27, "HSE06-D3(BJ)": -1.03, "ωB97M-V": -1.05, "spread": "0.42 eV (46%)"}, "vibrations": "estimated", "desorption": {"log10_prefactor_per_second_at_250_C": 18.4, "log10_rate_constant_per_second": {"r²SCAN+rVV10": [8.8, 11.9], "rev-vdW-DF2": [9.6, 11.3, 12.5], "optB88-vdW": [4.7, 7.3, 9.1], "HSE06-D3(BJ)": [7.5, 9.6, 11.0], "ωB97M-V": [7.2, 9.4, 10.8]}}}, "fastest_reaction_by_r²SCAN+rVV10_at_250_C": {"equation": "O–H* + Mo(PhEt)₂ → O–Mo(PhEt)(PhEt·H)*", "doubts": ["Some of these results are doubtful; see the notes after them."], "sort": "addition of the face's O–H to its PhEt ligand and its Mo", "lengths_at_its_top_Å": {"O–H, parting": 1.33, "H–C, forming": 2.02, "Mo–O, forming": 2.33}, "reaction_energy_eV": {"r²SCAN+rVV10": -0.13, "rev-vdW-DF2": 0.05, "optB88-vdW": -0.5, "HSE06-D3(BJ)": -0.02, "ωB97M-V": -0.23, "spread": "0.55 eV (423%)"}, "vibrations": "estimated", "notes_on_the_results": {"doubts": ["The precursor reacts much more slowly here than on the full layer. That layer's easiest path was tried here too, less the missing molecule, and did worse than there. A real gap has full layer around it, so this doesn't show that it blocks better.", "Its saddle wasn't followed down to the reactants and the products.", "The search met a form of the layer that lies 0.30 eV below the one that it was given, and its energies count from that."]}}, "notes_on_the_results": {"doubts": ["The search met a form of the layer that lies 0.30 eV below the one that it was given, and its energies count from that."]}}}, "run_times": {"about": "Measured hours of all the calculations that this pair draws on, most of which other records share. A card is a GPU.", "programs": ["dft", "dft", "PET-MAD-S 1.6.0", "dft-python", "simple-dftd3 1.7"], "r²SCAN+rVV10": {"core_hours": 2367.31, "card_hours": 0.91}, "rev-vdW-DF2": {"core_hours": 149.77}, "optB88-vdW": {"core_hours": 166.83}, "HSE06-D3(BJ)": {"core_hours": 10.04, "card_hours": 0.2}, "ωB97M-V": {"core_hours": 26.69, "card_hours": 0.37}, "searches, and other runs": {"core_hours": 884.51, "card_hours": 0.31}}}